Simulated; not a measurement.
{"formula": "BaYON", "space_group": "Pca2_1", "property": "spin–orbit splittings at the band edges", "method": {"name": "r²SCAN with spin–orbit coupling", "program": "dft", "known_error": "In our tests on 11 semiconductors with no atom heavier than tellurium, r²SCAN's split-off energies were typically 5% under the measured ones (in Carrier and Wei, arXiv:cond-mat/0403409), while its gaps are usually too narrow, and its spin splittings have had only one test against measurement (Sakano et al., arXiv:1205.3005)."}, "notes": ["The bands, and so the gap, were made self-consistent with spin–orbit coupling, with no atom moved.", "Coordinates of k are in the reciprocal axes of the conventional cell.", "The remaining notes are on the crystal's structure and ground state.", "The gap in r²SCAN is typically 20 to 30% too narrow, by our tests."], "values": {"r²SCAN_gap_without_the_coupling_eV": 2.2, "r²SCAN_gap_with_the_coupling_eV": 2.19, "valence_top_at": "near k = (0.37, 0, 0)", "conduction_bottom_at": "Γ", "valence_spin_splitting_meV": 5, "conduction_spin_splitting_meV": 0, "conduction_spin_splitting_coefficient_α_eV_Å": "under 0.05"}, "structure": {"cell": {"a": 7.164, "b": 8.492, "c": 5.519}, "sites": [["Ba", "4a", 0.0803, 0.1399, 0], ["Y", "4a", 0.0901, 0.6084, 0.0159], ["O", "4a", 0.0495, 0.1566, 0.4837], ["N", "4a", 0.0997, 0.5979, 0.4283]], "relaxed_in": "r²SCAN", "starting_structure": "a calculated one from the Open Quantum Materials Database"}, "ground_state": {"method": "r²SCAN", "program": "dft", "energy_above_hull_meV_per_atom": 137, "magnetic_order": "none"}, "notes_on_the_results": {"notes": ["Without the coupling, neither edge is a threefold level that lies clear of the other bands, so no split-off energy is given.", "Spins at the valence edge: the band's two branches lie 5.0 meV apart. The edge lies 0.110 Å⁻¹ from the zone-boundary point k = (0.5, 0, 0), where time reversal makes them meet, and 21 meV higher than the band there. That is more than the splitting, so the edge has been moved by something else, and no linear coefficient describes it.", "Spins at the conduction edge: the band's two branches lie within 1 meV of each other. Near Γ they have no splitting that is linear in k, or one with a coefficient under 0.05 eV Å."]}, "run_times": {"this_property": ["r²SCAN+SOC single point with band energies (16 atoms, 36 k-points, with a search for the band edges over many further k-points): 56 s on 16 vCPUs (AMD EPYC)."]}}